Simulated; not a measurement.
{"formula": "LaNiAu2", "space_group": "Cmcm", "property": "orbital make-up of the electronic states", "method": {"name": "r²SCAN, with Löwdin's projections of the states", "program": "our DFT code", "known_error": "In our tests on 61 crystals, our DFT code and VASP agreed within 0.05 eV on a centre and 1 point on a share nine times in ten, but another choice of orbitals often changes a share by 10 to 60% of itself, and typically moves a centre by 0.1 eV, or by 0.3 for an early metal's d and 0.7 for a metal's p."}, "notes": ["Our DFT code projects the states on free atoms' orbitals, made orthogonal by Löwdin's method, and our own script averages over energy, so counts and shares are approximate.", "A shell's centre is the mean energy of the middle 80% of its filled states, over all its element's atoms, and its marks are the means around their 10% and 90% points. Its count includes its share of the bonds, so a formally empty shell has one too.", "Energies are from the Fermi level, and states are counted down to −12 eV, or −17 for La 5d. A shell may have gaps between its marks, so its centre is a mean and needn't be a level. Weight in a distant band can pull a mark far out, and the centre too.", "Densities of states are of both spins, and are converged to about 5%, except beside narrow peaks and in dips. Those at the Fermi level are averaged over about 0.1 eV, so beside a steep edge they take in its tail.", "The rest of the states lies in shells that aren't named, such as most elements' outer s, or in no orbital, as between the atoms. Most metals' empty p shells aren't projected on, so their neighbours' counts and shares take in part of that weight.", "The d shell of La is wide enough to take in part of the neighbours' states, so its weight in the filled states and at the Fermi level can be too high.", "The f shell of La is empty in the free atom, so its count is mixed in from other states, and its weight in the filled states and at the Fermi level depends much on the projection.", "These states are calculated without spin–orbit coupling, which would split Au 5d."], "structure": {"cell": {"a": 4.227, "b": 9.902, "c": 7.532}, "sites": [["La", "4c", 0, 0.064, 0.25], ["Ni", "4c", 0, 0.7791, 0.25], ["Au", "8f", 0, 0.3537, 0.0563]], "relaxed_in": "r²SCAN", "starting_structure": "a calculated one, made by putting other elements into a structure from the Materials Project or the Crystallography Open Database and relaxing it with the learned potential PET-OMat"}, "values": {"filled_shells": {"La 5d": {"electrons_per_atom": 2.3, "centre_eV": -2.89, "lower_mark_eV": -6.0, "upper_mark_eV": -0.4}, "La 4f": {"electrons_per_atom": 0.2, "centre_eV": -2.2, "lower_mark_eV": -5.4, "upper_mark_eV": -0.3}, "Ni 3d": {"electrons_per_atom": 9.0, "centre_eV": -1.27, "lower_mark_eV": -2.9, "upper_mark_eV": -0.6}, "Au 5d": {"electrons_per_atom": 9.6, "centre_eV": -4.74, "lower_mark_eV": -5.8, "upper_mark_eV": -3.2}}, "states_at_the_fermi_level_per_eV_per_atom": 0.51, "mean_states_per_eV_per_atom_in_ranges_from_the_fermi_level": {"−1.5 to 0 eV": 1.46, "−0.3 to 0 eV": 0.49, "0 to 0.3 eV": 0.52, "0 to 1.5 eV": 0.48}, "shares_at_the_fermi_level_percent": {"Ni 3d": 29, "La 5d": 28, "Au 5d": 7, "La 4f": 4, "the rest": 32}, "states_at_the_fermi_level_per_eV_per_atom_of_its_element": {"La 5d": 0.58, "La 4f": 0.089, "Ni 3d": 0.6, "Au 5d": 0.071}}, "ground_state": {"method": "r²SCAN", "program": "our DFT code", "energy_above_hull_meV_per_atom": 45, "magnetic_order": "none"}, "notes_on_the_results": {"notes": ["Within 1.5 eV of the Fermi level the density of states, per eV and atom and averaged over about 0.1 eV, is highest (2.61) at −1.40 eV. It stays above half of that from −1.73 to −0.78 eV, which reaches beyond those 1.5 eV. Within 1.5 eV of the Fermi level it is lowest (0.38) at +1.10 eV."]}, "run_times": {"this_property": ["Our DFT code, r²SCAN single point with density of states (8 atoms, 405 k-points, 2,601-point k-mesh for the density of states): 29 s on 16 vCPUs (AMD EPYC)."]}}